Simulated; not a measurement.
{"formula": "La2Te", "space_group": "I4/mmm", "property": "band gap", "method": {"name": "HSE06, without phonons or spin–orbit coupling", "program": "dft", "known_error": "In our tests HSE06 closed several narrow gaps, of up to 0.3 eV, and an optical one of 0.75 eV. A zero can also be false where the real crystal has a lower symmetry."}, "notes": ["The calculation keeps the crystal's symmetry, so it could miss a gap that needs orbitals or charges to order, or atoms to pair."], "values": {"band_gap_eV": 0.0, "band_gap_with_spin_orbit_eV": null}, "structure": {"cell": {"a": 4.581, "c": 18.156}, "sites": [["La", "4c", 0, 0.5, 0], ["La", "4e", 0, 0, 0.1791], ["Te", "4e", 0, 0, 0.3617]], "relaxed_in": "r²SCAN+rVV10", "starting_structure": "a calculated one from the Alexandria database"}, "ground_state": {"method": "r²SCAN+rVV10", "program": "dft", "energy_above_hull_meV_per_atom": 0, "band_gap_eV": 0.0, "band_gap_with_spin_orbit_eV": 0.0, "magnetic_order": "none"}, "notes_on_the_results": {"notes": ["HSE06 with spin–orbit coupling wasn't run, since so plain a metal would have no gap with it either."]}, "run_times": {"this_property": ["HSE06 single point with band energies (6 atoms, 72 k-points, bands at 9 k-points): 2.8 min on 16 vCPUs (AMD EPYC)."]}}